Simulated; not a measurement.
{"property": "XPS core-level shifts at a defect", "host": "wurtzite GaN", "formula": "GaN", "space_group": "P6_3mc", "defect": "an interstitial H next to an interstitial H", "symbol": "H_i–H_i(0)", "charge": 0, "series": ["Core-level shifts of the host's atoms around an interstitial guest next to an interstitial H in wurtzite GaN"], "method": "Every value is calculated by DFT, and not measured, in the plane-wave PAW program VASP 6.6.1. The cell has 156 sites, on a lattice from r²SCAN in our DFT code, with one mean-value k-point, a cutoff of 410 eV, a finer grid for the density than usual and the PAW files Ga_d_GW, H and N. The start is the lowest state of this charge in an earlier search of many sites, shapes and spins, in r²SCAN and HSE06. Its relaxation is in the meta-GGA r²SCAN, as a closed shell. That state's bonds, charges and core levels are used to choose at most three atoms, within 5.5 Å of the defect. On that structure, r²SCAN, the screened hybrid HSE06 and the GGA PBEsol give each one's binding energy as the difference of two total energies (ΔSCF), without and with a whole core hole. Its electron leaves the cell, the valence electrons relax, and the atoms and the other core electrons are held. The hole has no spin, and there is no spin–orbit coupling. Such an energy holds a constant of the PAW file, so only its shift is given, from a reference in the same supercell. Our own code aligns each cell with the perfect one by its far atoms' core levels, and takes out the potential of a charged defect's images, as Kumagai and Oba's point charges (Phys. Rev. B 89, 195205) in the crystal's calculated static permittivity. Bader charges are from critic2, with the smooth valence density summed in the whole density's basins, so they can differ from all-electron ones. The warm-ups start from neutral atoms' density, which in a charged cell draws a harmless warning from VASP's mixer (BRMIX).", "definitions": "A positive shift is to a higher binding energy. It's that between two peaks of one sample, with one Fermi level, in the limit of few defects. A defect that moves the Fermi level also moves all the peaks together, which isn't counted. A charged defect's own potential is counted, with no screening by free carriers or by a nearby defect of the other sign. The initial-state part is from the Kohn–Sham core level in the ground state, and the screening part is the rest, which is negative where the electrons screen the hole better than at the reference. The final state is the one that an SCF with a closed shell reached, and there are no satellites, widths or intensities. Few atoms lie beside a dilute defect, so a shift doesn't show that its peak could be seen. A small v is a vacancy.", "lab_check": "This method missed its lab check, whose mark was a mean miss of 25%. On 36 shifts of a host's atom with one or two known bonds changed, r²SCAN's mean miss was 0.63 eV, or 56% of the measured shifts' mean size (59% in HSE06 and 52% in PBEsol). Of the 34 that were measured at 0.3 eV or more, it gave 33 the right sign and 1 almost no shift, but it gave the smaller shift of Si–H in silicon the wrong sign. All are lines of O, C, Si, Ge or As, so no metal's line was checked, and none was measured at a lone defect in a bulk crystal. They are of the same bond at a surface, at an interface or in a film, where its strain, screening and charge differ. Our shift was too large in 13 of the 14 where our defect was charged (mostly O–H), and too small in 15 of the 22 where it was neutral. On 6 shifts between two forms of a guest, mostly in heavily doped or implanted samples, r²SCAN's mean miss was 2.55 eV (89%), with every sign right. Most of that miss is from two shifts in SiO₂ between forms of opposite charge, which it made about 2.5 times too large.", "known_error": "In our tests in r²SCAN, a cell about twice as large moved 35 shifts at 16 charged defects by a mean 0.02 eV (1.5% of their mean size) and at most 0.08, and 12 shifts at 6 neutral ones by a mean 0.04 eV (6%) and at most 0.15, at a deep defect in silicon. A cutoff of 600 eV with harder PAW files for the light elements moved 20 shifts by a mean 0.01 eV (0.7%). Like atoms' core levels in the perfect cells differ by up to 0.04 eV, and mostly by under 0.01, so a shift of under 0.1 eV means little. Searching 61 defects again, with three times the random moves, found a lower state at 7 of their 183 stable charges (4%).", "notes": ["H has no core level."], "lines": [{"line": "N 1s", "atom": "N9", "which": "of the N at and around the defect, the one with the largest initial-state shift, which is on or near a site of its own, 2.2 Å from the nearest part of the defect", "neighbours_in_r²SCAN": "4 Ga at 1.94 to 1.98 Å", "Bader_charge_in_r²SCAN_e": -1.61, "against": "the line of N in the perfect crystal", "shift_eV": {"r²SCAN": -0.1, "HSE06": -0.1, "PBEsol": -0.09}, "agreement_between_methods": "The three methods agree that it's within 0.1 eV of zero. They span 0.01 eV.", "parts_in_r²SCAN_eV": {"initial_state": -0.07, "screening": -0.03}, "alignment_and_images_included_in_r²SCAN_eV": 0.02, "reference_sites_in_r²SCAN": [{"neighbours": "4 Ga at 1.95 Å", "Bader_charge_e": -1.61}]}, {"line": "Ga 2p", "atom": "Ga4", "which": "of the Ga at and around the defect, the one with the largest initial-state shift, which is on or near a site of its own, 1.9 Å from the nearest part of the defect", "neighbours_in_r²SCAN": "4 N at 1.93 to 1.99 Å", "Bader_charge_in_r²SCAN_e": 1.63, "against": "the line of Ga in the perfect crystal", "shift_eV": {"r²SCAN": 0.08, "HSE06": 0.08, "PBEsol": 0.06}, "agreement_between_methods": "The three methods agree that it's within 0.1 eV of zero. They span 0.02 eV.", "parts_in_r²SCAN_eV": {"initial_state": 0.09, "screening": -0.01}, "alignment_and_images_included_in_r²SCAN_eV": 0.02, "reference_sites_in_r²SCAN": [{"neighbours": "4 N at 1.95 Å", "Bader_charge_e": 1.61}]}], "structure_in_r²SCAN": {"shape": "One H lies between the sites, with 1 H at 0.73 Å, 3 Ga at 1.94 Å and 3 N at 2.16 Å. One H lies between the sites, with 1 H at 0.73 Å, 3 N at 2.04 Å and 6 Ga at 2.23 to 2.34 Å. Those two atoms are 0.73 Å apart.", "largest_force_eV_per_Å": 0.02, "triplet_above_the_closed_shell_at_this_structure_and_k_point_eV": 3.17, "nearest_and_most_shifted_atoms": {"columns": "atom, x, y and z (Å from the defect's middle), Bader charge (e), and initial-state shift (eV; Ga 2p and N 1s) from its own site in the perfect crystal, or for one of the defect's own atoms from its reference", "rows": ["H1 0.000 0.000 -0.364 -0.16 –", "H2 0.001 0.000 0.364 +0.08 –", "Ga3 -0.001 -1.887 -0.817 +1.63 +0.09", "Ga4 -1.636 0.944 -0.819 +1.63 +0.09", "Ga5 1.636 0.944 -0.818 +1.63 +0.09", "N6 1.627 0.939 1.168 -1.60 -0.01", "N7 0.000 -1.879 1.167 -1.60 -0.01", "N8 -1.627 0.939 1.167 -1.60 -0.01", "N9 0.000 1.860 -1.457 -1.61 -0.07", "N10 1.611 -0.931 -1.457 -1.61 -0.07", "N11 -1.612 -0.930 -1.458 -1.61 -0.06", "Ga12 1.607 -0.929 1.795 +1.61 +0.09", "Ga13 0.001 1.856 1.795 +1.61 +0.09", "Ga14 -1.607 -0.928 1.794 +1.61 +0.09", "Ga15 0.000 1.842 -3.400 +1.61 -0.04", "Ga16 1.598 -0.920 -3.399 +1.61 -0.04"]}, "primitive_cell_Å": ["3.1839 0.0000 0.0000", "-1.5920 2.7574 0.0000", "0.0000 0.0000 5.1846"], "supercell_matrix": [[3, -1, 1], [-2, -3, 2], [1, -2, -2]], "nearest_image_Å": 12.6}, "run_times": ["r²SCAN relaxation in VASP, with core levels and a triplet's single point (158 atoms): 1,043 s on 16 vCPUs (AMD EPYC).", "r²SCAN relaxation of the perfect cell in VASP, with core levels (156 atoms): 701 s on 16 vCPUs (AMD EPYC).", "r²SCAN single points without a core hole and with each, in VASP, from a semilocal warm-up, 3 runs (156 to 158 atoms): 970 to 1,417 s each on 16 vCPUs (AMD EPYC).", "HSE06 single point without a core hole, in VASP, from a semilocal warm-up, 2 runs (156 to 158 atoms): 1,948 to 3,015 s each on 16 vCPUs (AMD EPYC).", "HSE06 single point with a core hole, in VASP, from a semilocal warm-up, 4 runs (156 to 158 atoms): 1,786 to 3,638 s each on 16 vCPUs (AMD EPYC, Intel Xeon).", "PBEsol single points without a core hole and with each, in VASP, from a semilocal warm-up, 3 runs (156 to 158 atoms): 486 to 1,179 s each on 16 vCPUs (AMD EPYC).", "PBEsol single point without a core hole, in VASP, from a semilocal warm-up (156 atoms): 181 s on 16 vCPUs (Intel Xeon).", "r²SCAN single point in VASP, and its Bader charges in critic2, 2 runs (156 to 158 atoms): 605 to 718 s each on 16 vCPUs (AMD EPYC)."]}